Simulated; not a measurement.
{"formula": "YPtCu4", "space_group": "F-43m", "property": "optical response and colour of a metal", "method": {"name": "r²SCAN", "program": "dft", "known_error": "In our tests on 21 metals, its reflectance near 633 nm missed the measured one by 4 percentage points in the median, but by 19 to 28 in copper, TiN and AuAl₂, and in an earlier test by 38 in VN."}, "notes": ["The spectrum is that of independent particles, without local fields or spin–orbit coupling. The free electrons' damping isn't calculated, but taken as 0.1 eV. The transitions between bands are smeared by 0.1 eV, and their lifetimes, which would smooth peaks and dips, are left out.", "A reflectance is a flat surface's at normal incidence, and the colour is that of its mirror reflection in daylight. They and ε are means over polarisations. The film is free-standing and has that mean ε, and the sunlight is AM1.5G. The sphere is far smaller than the wavelength, and a value for a range is a mean over photon energy. The dip is the lowest clear local minimum from 390 to 750 nm, and its place is only rough.", "r²SCAN puts the filled d bands of Cu too high, so any transitions from them begin too low, in a true metal by some tenths of an eV.", "The lowest plasmon is taken as the first energy at which ε₁ rises through zero with an ε₂ under 2, or under 5 if that zero is sharp. The strongest peak of energy loss can lie far higher. Over 8 eV ε₁ often grazes zero, so the plasmon can be many eV wide, and another zero could have counted. Its energy hasn't been tested against measurement."], "structure": {"cell": {"a": 7}, "sites": [["Y", "4a", 0, 0, 0], ["Pt", "4c", 0.25, 0.25, 0.25], ["Cu", "16e", 0.624, 0.624, 0.624]], "relaxed_in": "r²SCAN", "starting_structure": "a calculated one from the Alexandria database"}, "values": {"unscreened_plasma_energy_of_free_electrons_eV": 4.51, "lowest_plasmon_eV": 13.55, "interband_onset_eV": null, "reflectance_percent": {"450 nm": 55, "550 nm": 42, "633 nm": 53, "650 nm": 53}, "permittivity_at_633_nm": {"ε1": -2.7, "ε2": 15}, "dip_in_reflectance": {"wavelength_nm": 540, "reflectance_percent": 41}, "interband_ε2": {"0.5 eV": 85, "0.75 eV": 73, "1 eV": 38, "1.25 eV": 13, "1.5 eV": 9.0, "2 eV": 14, "3 eV": 12, "5 eV": 8.2}, "plasmonic_quality_−ε1/ε2_at_633_nm": 0.17, "colour_CIELAB": {"L*": 73, "a*": 10, "b*": -8, "C*": 13}, "sunlight_absorbed_by_an_opaque_piece_percent": 39, "daylight_through_a_10_nm_film_percent": 33, "absorption_of_a_small_sphere_in_water_um2_per_um3": {"400 to 700 nm": 17, "700 to 1350 nm": 7.4}, "mean_interband_ε2_from_800_to_2500_nm": 41}, "ground_state": {"method": "r²SCAN", "program": "dft", "energy_above_hull_meV_per_atom": 38, "magnetic_order": "none"}, "notes_on_the_results": {"notes": ["The mean ε₁ first rises through zero at 1.64 eV, but with an ε₂ of 13 that is too damped to count as a plasmon. The lowest zero that is sharp, or has little loss, is the plasmon at 13.55 eV.", "Up to 8 eV, the mean ε₂ of the transitions between bands has local peaks of 17 at 1.8 eV, 19 at 2.6 eV and 14 at 4.6 eV. It is already over 1 at 0.3 eV, the lowest energy that is looked at, so no onset is given. A clear window, in which it stays under 1 just above the plasmon, is looked for only where the plasmon lies under 5 eV.", "Between 0.5 and 5 eV, a small sphere of it in water absorbs with its most prominent peak at 3.80 eV, where its cross-section for each volume is 49 μm² per μm³ and ε is −0.24 + 6.6i. By 5 eV that cross-section has risen further, to 61. The sphere's plasmon needs ε₁ near −3.5 and a small ε₂."]}, "run_times": {"this_property": ["r²SCAN single point with independent-particle optics (6 atoms, 9×9×9 k-mesh, 91 bands, k·p interpolation between the k-points): 35 s on 4 vCPUs (AMD EPYC)."]}}